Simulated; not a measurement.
{"material": "amorphous Si₀.₉Tm₀.₁O₁.₉₅ on 4H-SiC", "family": "amorphous insulators on GaN and silicon carbide", "design": {"channel": "4H-SiC", "host": "Si", "guest": "Tm", "share": 0.1, "nitrogen": 0}, "what": "one periodic stack of amorphous Si₀.₉Tm₀.₁O₁.₉₅ and 4H-SiC(0001), with two interfaces", "formula": "Tm4C120H24O82Si152", "method": "Quenched from the melt with the learned potential PET-MAD, and partly relaxed in r²SCAN (our DFT code) with the channel's inner planes held. The barriers use this stack's line-up, HSE06 edges for the channel, and dielectric-dependent PBE0 edges for the vibrating glass. The channel is two mirrored halves, whose backs are capped with hydrogen and face each other across a gap.", "check_against_measurements": {"summary": "Barriers for holes were compared with 18 photoemission values from three groups, mostly of simple oxides on GaN. A change of insulator within one group's values was 0.63 eV off, against 1.03 eV for predicting no change, but among the metal oxides alone it was hardly better than predicting no change. Barriers for electrons failed the same check (1.6 eV off, no better than no change), and oxynitrides, the interface's own dipole and the other properties are unchecked.", "properties": {"barrier for holes": {"bar": "missed, with an error in a change of 0.63 eV, where 0.5 was allowed and predicting no change gives 1.03", "least_change_taken_as_resolved": "0.65 eV"}}, "failed": {"barrier for electrons": "an error in a change of 1.63 eV, against a bar of 0.50 and 1.60 for predicting no change"}}, "known_limit": "Against 12 measured cases on GaN and SiC, ten of this method's conduction edges were within about 0.8 eV, as often high as low. MgO's was about 3 eV too low, and that of an oxide of Al and Ti 1.5 eV too high. So a change in the barrier for electrons between insulators was no better than predicting none. Where our DFT code holds a lanthanide's 4f shell in the core, it uses pslibrary's PAW files with an added f projector. That projector was set by agreement with VASP, so a repeat in VASP isn't wholly independent.", "caveats": ["The learned potential treated Tm as Lu. DFT has Tm with its 4f shell in the core, so the edges leave out any 4f levels.", "By our own rule, a cell is partly crystallised if its cations' strongest Bragg peak is over half a perfect crystal's. Glassy ones have 0.15 to 0.4 of it, and some lie between.", "The hybrid's gaps of these glasses can miss those of real films by about 2 eV either way. Silica's is 9.9 eV against a measured 8.9 (Afanas'ev and Stesmans, 2000), and MgO's barriers on GaN are 2.3 eV for holes and 0.1 for electrons, against a measured 1.2 and 2.8 (Supardan and colleagues, 2019)."], "against_photoemission": "This very pair wasn't compared. In the check's SiO₂ on 4H-SiC, the insulator's conduction edge over the channel's valence edge is 0.13 eV above one group's measured value, and the barrier for holes is 0.88 eV above one group's measured value. This design may miss by another amount.", "quench_ps": 13.8, "partly_crystallised": false, "strongest_bragg_peak_of_the_cations": 0.211, "barriers_ev": {"electrons": 2.407, "holes": 3.385}, "r2scan_gap_at_one_k_point_ev": 3.042, "largest_force_left_ev_angstrom": 0.06, "structure_from_learned_potential": {"lattice_angstrom": [[9.228, 5.328, 0.0], [-9.228, 5.328, 0.0], [0.0, 0.0, 46.646]], "sites_fractional": [["Si", 0.9977, 0.5129, 0.5888], ["Si", 0.1709, 0.8363, 0.5869], ["Si", 0.0019, 0.0046, 0.5871], ["Si", 0.1735, 0.338, 0.5887], ["Si", 0.3332, 0.6708, 0.5844], ["Si", 0.3284, 0.1661, 0.5861], ["Si", 0.5045, 0.5097, 0.586], ["Si", 0.6628, 0.8406, 0.587], ["Si", 0.5016, 0.0064, 0.5856], ["Si", 0.6634, 0.3426, 0.5892], ["Si", 0.8318, 0.6824, 0.5873], ["Si", 0.8391, 0.1852, 0.5936], ["C", 0.1649, 0.6692, 0.5731], ["C", 0.3336, 0.0036, 0.5733], ["C", 0.1649, 0.1705, 0.5733], ["C", 0.335, 0.5035, 0.5737], ["C", 0.4996, 0.8392, 0.5716], ["C", 0.4972, 0.3367, 0.5742], ["C", 0.6667, 0.6764, 0.5727], ["C", 0.834, 0.0097, 0.5767], ["C", 0.6704, 0.1775, 0.5761], ["C", 0.8295, 0.5086, 0.5752], ["C", 0.0037, 0.8387, 0.5737], ["C", 0.0054, 0.3445, 0.577], ["Si", 0.1657, 0.6665, 0.533], ["Si", 0.3331, 0.0002, 0.5331], ["Si", 0.1659, 0.1673, 0.5332], ["Si", 0.3332, 0.4999, 0.5332], ["Si", 0.5003, 0.8343, 0.5324], ["Si", 0.4998, 0.3336, 0.5336], ["Si", 0.6668, 0.6685, 0.5329], ["Si", 0.8333, 0.0026, 0.5347], ["Si", 0.6684, 0.1692, 0.5346], ["Si", 0.8324, 0.5013, 0.5341], ["Si", 0.0005, 0.8339, 0.5334], ["Si", 0.0008, 0.3351, 0.5349], ["C", 0.1667, 0.5, 0.5201], ["C", 0.3333, 0.8333, 0.5201], ["C", 0.1667, 1.0, 0.5201], ["C", 0.3333, 0.3333, 0.5201], ["C", 0.5, 0.6667, 0.5201], ["C", 0.5, 0.1667, 0.5201], ["C", 0.6667, 0.5, 0.5201], ["C", 0.8333, 0.8333, 0.5201], ["C", 0.6667, 1.0, 0.5201], ["C", 0.8333, 0.3333, 0.5201], ["C", 0.0, 0.6667, 0.5201], ["C", 0.0, 0.1667, 0.5201], ["Si", 0.1667, 0.5, 0.4795], ["Si", 0.3333, 0.8333, 0.4795], ["Si", 0.1667, 1.0, 0.4795], ["Si", 0.3333, 0.3333, 0.4795], ["Si", 0.5, 0.6667, 0.4795], ["Si", 0.5, 0.1667, 0.4795], ["Si", 0.6667, 0.5, 0.4795], ["Si", 0.8333, 0.8333, 0.4795], ["Si", 0.6667, 1.0, 0.4795], ["Si", 0.8333, 0.3333, 0.4795], ["Si", 0.0, 0.6667, 0.4795], ["Si", 0.0, 0.1667, 0.4795], ["C", 0.1667, 0.6667, 0.466], ["C", 0.3333, 0.0, 0.466], ["C", 0.1667, 0.1667, 0.466], ["C", 0.3333, 0.5, 0.466], ["C", 0.5, 0.8333, 0.466], ["C", 0.5, 0.3333, 0.466], ["C", 0.6667, 0.6667, 0.466], ["C", 0.8333, 0.0, 0.466], ["C", 0.6667, 0.1667, 0.466], ["C", 0.8333, 0.5, 0.466], ["C", 0.0, 0.8333, 0.466], ["C", 0.0, 0.3333, 0.466], ["Si", 0.1667, 0.6667, 0.4255], ["Si", 0.3333, 0.0, 0.4255], ["Si", 0.1667, 0.1667, 0.4255], ["Si", 0.3333, 0.5, 0.4255], ["Si", 0.5, 0.8333, 0.4255], ["Si", 0.5, 0.3333, 0.4255], ["Si", 0.6667, 0.6667, 0.4255], ["Si", 0.8333, 0.0, 0.4255], ["Si", 0.6667, 0.1667, 0.4255], ["Si", 0.8333, 0.5, 0.4255], ["Si", 0.0, 0.8333, 0.4255], ["Si", 0.0, 0.3333, 0.4255], ["C", 1.0, 0.5, 0.4122], ["C", 0.1667, 0.8333, 0.4122], ["C", 0.0, 0.0, 0.4122], ["C", 0.1667, 0.3333, 0.4122], ["C", 0.3333, 0.6667, 0.4122], ["C", 0.3333, 0.1667, 0.4122], ["C", 0.5, 0.5, 0.4122], ["C", 0.6667, 0.8333, 0.4122], ["C", 0.5, 1.0, 0.4122], ["C", 0.6667, 0.3333, 0.4122], ["C", 0.8333, 0.6667, 0.4122], ["C", 0.8333, 0.1667, 0.4122], ["Si", 1.0, 0.5, 0.3716], ["Si", 0.1667, 0.8333, 0.3716], ["Si", 0.0, 0.0, 0.3716], ["Si", 0.1667, 0.3333, 0.3716], ["Si", 0.3333, 0.6667, 0.3716], ["Si", 0.3333, 0.1667, 0.3716], ["Si", 0.5, 0.5, 0.3716], ["Si", 0.6667, 0.8333, 0.3716], ["Si", 0.5, 1.0, 0.3716], ["Si", 0.6667, 0.3333, 0.3716], ["Si", 0.8333, 0.6667, 0.3716], ["Si", 0.8333, 0.1667, 0.3716], ["C", 0.1667, 0.6667, 0.3581], ["C", 0.3333, 0.0, 0.3581], ["C", 0.1667, 0.1667, 0.3581], ["C", 0.3333, 0.5, 0.3581], ["C", 0.5, 0.8333, 0.3581], ["C", 0.5, 0.3333, 0.3581], ["C", 0.6667, 0.6667, 0.3581], ["C", 0.8333, 0.0, 0.3581], ["C", 0.6667, 0.1667, 0.3581], ["C", 0.8333, 0.5, 0.3581], ["C", 0.0, 0.8333, 0.3581], ["C", 0.0, 0.3333, 0.3581], ["H", 0.1667, 0.6667, 0.3351], ["H", 0.3333, 0.0, 0.3351], ["H", 0.1667, 0.1667, 0.3351], ["H", 0.3333, 0.5, 0.3351], ["H", 0.5, 0.8333, 0.3351], ["H", 0.5, 0.3333, 0.3351], ["H", 0.6667, 0.6667, 0.3351], ["H", 0.8333, 0.0, 0.3351], ["H", 0.6667, 0.1667, 0.3351], ["H", 0.8333, 0.5, 0.3351], ["H", 0.0, 0.8333, 0.3351], ["H", 0.0, 0.3333, 0.3351], ["Si", 0.9955, 0.4973, 0.0025], ["Si", 0.1641, 0.8264, 0.998], ["Si", 0.9985, 0.9967, 0.0026], ["Si", 0.1625, 0.33, 0.9992], ["Si", 0.3326, 0.6719, 0.9993], ["Si", 0.3354, 0.1659, 0.9988], ["Si", 0.501, 0.5008, 0.9991], ["Si", 0.6643, 0.8299, 0.9997], ["Si", 0.5031, 0.998, 0.9972], ["Si", 0.6697, 0.3354, 0.0007], ["Si", 0.8313, 0.6643, 0.0024], ["Si", 0.831, 0.162, 0.001], ["C", 0.1649, 0.6645, 0.0137], ["C", 0.3324, 0.9967, 0.0111], ["C", 0.1689, 0.1674, 0.0132], ["C", 0.3309, 0.4999, 0.011], ["C", 0.4991, 0.8326, 0.0135], ["C", 0.5, 0.3331, 0.0126], ["C", 0.6646, 0.6646, 0.0139], ["C", 0.831, 0.9966, 0.0146], ["C", 0.6661, 0.166, 0.0126], ["C", 0.8319, 0.4989, 0.016], ["C", 0.0016, 0.8314, 0.0133], ["C", 0.9988, 0.3308, 0.0137], ["Si", 0.1669, 0.6671, 0.0541], ["Si", 0.3331, 0.9991, 0.0528], ["Si", 0.1677, 0.1674, 0.054], ["Si", 0.3328, 0.5001, 0.0532], ["Si", 0.4997, 0.8334, 0.0537], ["Si", 0.5, 0.3334, 0.0536], ["Si", 0.6658, 0.6661, 0.0541], ["Si", 0.8322, 0.9991, 0.0545], ["Si", 0.6662, 0.1661, 0.0536], ["Si", 0.8328, 0.4995, 0.0552], ["Si", 0.001, 0.833, 0.0541], ["Si", 0.9999, 0.3327, 0.0543], ["C", 0.1667, 0.5, 0.0674], ["C", 0.3333, 0.8333, 0.0674], ["C", 0.1667, 1.0, 0.0674], ["C", 0.3333, 0.3333, 0.0674], ["C", 0.5, 0.6667, 0.0674], ["C", 0.5, 0.1667, 0.0674], ["C", 0.6667, 0.5, 0.0674], ["C", 0.8333, 0.8333, 0.0674], ["C", 0.6667, 1.0, 0.0674], ["C", 0.8333, 0.3333, 0.0674], ["C", 0.0, 0.6667, 0.0674], ["C", 0.0, 0.1667, 0.0674], ["Si", 0.1667, 0.5, 0.108], ["Si", 0.3333, 0.8333, 0.108], ["Si", 0.1667, 1.0, 0.108], ["Si", 0.3333, 0.3333, 0.108], ["Si", 0.5, 0.6667, 0.108], ["Si", 0.5, 0.1667, 0.108], ["Si", 0.6667, 0.5, 0.108], ["Si", 0.8333, 0.8333, 0.108], ["Si", 0.6667, 1.0, 0.108], ["Si", 0.8333, 0.3333, 0.108], ["Si", 0.0, 0.6667, 0.108], ["Si", 0.0, 0.1667, 0.108], ["C", 0.1667, 0.6667, 0.1215], ["C", 0.3333, 0.0, 0.1215], ["C", 0.1667, 0.1667, 0.1215], ["C", 0.3333, 0.5, 0.1215], ["C", 0.5, 0.8333, 0.1215], ["C", 0.5, 0.3333, 0.1215], ["C", 0.6667, 0.6667, 0.1215], ["C", 0.8333, 0.0, 0.1215], ["C", 0.6667, 0.1667, 0.1215], ["C", 0.8333, 0.5, 0.1215], ["C", 0.0, 0.8333, 0.1215], ["C", 0.0, 0.3333, 0.1215], ["Si", 0.1667, 0.6667, 0.1619], ["Si", 0.3333, 0.0, 0.1619], ["Si", 0.1667, 0.1667, 0.1619], ["Si", 0.3333, 0.5, 0.1619], ["Si", 0.5, 0.8333, 0.1619], ["Si", 0.5, 0.3333, 0.1619], ["Si", 0.6667, 0.6667, 0.1619], ["Si", 0.8333, 0.0, 0.1619], ["Si", 0.6667, 0.1667, 0.1619], ["Si", 0.8333, 0.5, 0.1619], ["Si", 0.0, 0.8333, 0.1619], ["Si", 0.0, 0.3333, 0.1619], ["C", 1.0, 0.5, 0.1753], ["C", 0.1667, 0.8333, 0.1753], ["C", 0.0, 0.0, 0.1753], ["C", 0.1667, 0.3333, 0.1753], ["C", 0.3333, 0.6667, 0.1753], ["C", 0.3333, 0.1667, 0.1753], ["C", 0.5, 0.5, 0.1753], ["C", 0.6667, 0.8333, 0.1753], ["C", 0.5, 1.0, 0.1753], ["C", 0.6667, 0.3333, 0.1753], ["C", 0.8333, 0.6667, 0.1753], ["C", 0.8333, 0.1667, 0.1753], ["Si", 1.0, 0.5, 0.2159], ["Si", 0.1667, 0.8333, 0.2159], ["Si", 0.0, 0.0, 0.2159], ["Si", 0.1667, 0.3333, 0.2159], ["Si", 0.3333, 0.6667, 0.2159], ["Si", 0.3333, 0.1667, 0.2159], ["Si", 0.5, 0.5, 0.2159], ["Si", 0.6667, 0.8333, 0.2159], ["Si", 0.5, 1.0, 0.2159], ["Si", 0.6667, 0.3333, 0.2159], ["Si", 0.8333, 0.6667, 0.2159], ["Si", 0.8333, 0.1667, 0.2159], ["C", 0.1667, 0.6667, 0.2294], ["C", 0.3333, 0.0, 0.2294], ["C", 0.1667, 0.1667, 0.2294], ["C", 0.3333, 0.5, 0.2294], ["C", 0.5, 0.8333, 0.2294], ["C", 0.5, 0.3333, 0.2294], ["C", 0.6667, 0.6667, 0.2294], ["C", 0.8333, 0.0, 0.2294], ["C", 0.6667, 0.1667, 0.2294], ["C", 0.8333, 0.5, 0.2294], ["C", 0.0, 0.8333, 0.2294], ["C", 0.0, 0.3333, 0.2294], ["H", 0.1667, 0.6667, 0.2524], ["H", 0.3333, 0.0, 0.2524], ["H", 0.1667, 0.1667, 0.2524], ["H", 0.3333, 0.5, 0.2524], ["H", 0.5, 0.8333, 0.2524], ["H", 0.5, 0.3333, 0.2524], ["H", 0.6667, 0.6667, 0.2524], ["H", 0.8333, 0.0, 0.2524], ["H", 0.6667, 0.1667, 0.2524], ["H", 0.8333, 0.5, 0.2524], ["H", 0.0, 0.8333, 0.2524], ["H", 0.0, 0.3333, 0.2524], ["O", 0.57, 0.2766, 0.7951], ["Si", 0.8353, 0.0248, 0.6901], ["Si", 0.651, 0.5619, 0.703], ["Si", 0.3093, 0.9513, 0.893], ["O", 0.221, 0.4435, 0.6934], ["O", 0.106, 0.6131, 0.6699], ["O", 0.0662, 0.7865, 0.7945], ["O", 0.1858, 0.367, 0.7925], ["O", 0.9616, 0.2032, 0.6872], ["O", 0.538, 0.2559, 0.9184], ["Si", 0.5003, 0.8862, 0.6948], ["Si", 0.2174, 0.7165, 0.9412], ["Tm", 0.1792, 0.414, 0.911], ["O", 0.0957, 0.3026, 0.8721], ["O", 0.3589, 0.1472, 0.7325], ["O", 0.3927, 0.3716, 0.7623], ["O", 0.6844, 0.7714, 0.7579], ["O", 0.4446, 0.736, 0.712], ["O", 0.6313, 0.8372, 0.6219], ["Si", 0.0941, 0.1898, 0.7952], ["O", 0.8594, 0.5462, 0.9211], ["O", 0.3245, 0.8424, 0.9172], ["O", 0.1764, 0.1235, 0.7763], ["O", 0.7519, 0.3152, 0.8785], ["O", 0.9748, 0.496, 0.9676], ["Si", 0.882, 0.9579, 0.9024], ["O", 0.1716, 0.1799, 0.6709], ["O", 0.9635, 0.858, 0.7507], ["O", 0.2016, 0.8799, 0.8671], ["O", 0.1323, 0.5733, 0.9224], ["O", 0.855, 0.2248, 0.6274], ["Si", 0.3602, 0.5615, 0.7142], ["O", 0.3463, 0.6841, 0.6191], ["O", 0.5001, 0.5019, 0.9641], ["O", 0.8555, 0.9272, 0.666], ["Tm", 0.5472, 0.8567, 0.9333], ["O", 0.5538, 0.3341, 0.8623], ["O", 0.9726, 0.0072, 0.8726], ["Si", 0.8392, 0.5092, 0.9544], ["O", 0.823, 0.7211, 0.6214], ["O", 0.5175, 0.9947, 0.9631], ["O", 0.5282, 0.5242, 0.6207], ["O", 0.4311, 0.9757, 0.7081], ["O", 0.9986, 0.0083, 0.9677], ["O", 0.849, 0.1532, 0.9658], ["Tm", 0.9432, 0.3919, 0.6669], ["Si", 0.3354, 0.4768, 0.7748], ["Si", 0.82, 0.8366, 0.7358], ["O", 0.6728, 0.9979, 0.6899], ["O", 0.4635, 0.6102, 0.7928], ["Si", 0.9206, 0.8576, 0.6437], ["O", 0.988, 0.1173, 0.9204], ["O", 0.384, 0.0224, 0.8133], ["O", 0.864, 0.9931, 0.7224], ["O", 0.4276, 0.3365, 0.6587], ["O", 0.7593, 0.7321, 0.708], ["O", 0.8738, 0.3985, 0.7087], ["Si", 0.7333, 0.4327, 0.8574], ["O", 0.6332, 0.5733, 0.9139], ["Si", 0.3764, 0.0063, 0.738], ["O", 0.9863, 0.5468, 0.6237], ["Si", 0.7141, 0.4363, 0.7942], ["Si", 0.7802, 0.0322, 0.8102], ["O", 0.4366, 0.8238, 0.664], ["Tm", 0.1779, 0.9418, 0.8257], ["O", 0.1802, 0.8216, 0.6217], ["O", 0.344, 0.1743, 0.9636], ["O", 0.4789, 0.0554, 0.8818], ["O", 0.7917, 0.4505, 0.8253], ["O", 0.1311, 0.3012, 0.9628], ["O", 0.2683, 0.0583, 0.9116], ["Si", 0.6417, 0.7035, 0.7898], ["Si", 0.2773, 0.2157, 0.7488], ["O", 0.3539, 0.3426, 0.921], ["Si", 0.3746, 0.2019, 0.9297], ["Si", 0.1366, 0.2655, 0.6954], ["Si", 0.8465, 0.4802, 0.7347], ["O", 0.7115, 0.8525, 0.8099], ["O", 0.6586, 0.8204, 0.9655], ["Si", 0.2726, 0.2461, 0.6428], ["O", 0.483, 0.5173, 0.708], ["O", 0.1104, 0.1389, 0.828], ["Si", 0.0594, 0.7834, 0.7601], ["O", 0.9885, 0.6372, 0.7408], ["O", 0.2939, 0.5349, 0.7464], ["O", 0.2048, 0.3289, 0.6235], ["O", 0.8068, 0.4223, 0.7681], ["O", 0.1647, 0.2264, 0.7269], ["O", 0.5001, 0.0466, 0.7616], ["O", 0.889, 0.8115, 0.9103], ["Si", 0.5794, 0.4423, 0.6433], ["O", 0.2227, 0.8757, 0.7474], ["O", 0.3073, 0.149, 0.6209], ["Si", 0.5276, 0.1055, 0.7946], ["Si", 0.4823, 0.5131, 0.9299], ["O", 0.6541, 0.3654, 0.6247], ["Si", 0.0114, 0.1535, 0.855], ["Si", 0.4813, 0.8336, 0.6317], ["O", 0.6915, 0.5806, 0.7936], ["Si", 0.9859, 0.1407, 0.9542], ["O", 0.6818, 0.5326, 0.6699], ["O", 0.3268, 0.6925, 0.964], ["O", 0.6971, 0.4811, 0.7259], ["O", 0.0043, 0.7872, 0.6602], ["O", 0.6588, 0.0763, 0.8043], ["O", 0.8329, 0.6477, 0.9678], ["Si", 0.7997, 0.6395, 0.9041], ["O", 0.4942, 0.9839, 0.6201], ["O", 0.9218, 0.1112, 0.7881], ["O", 0.0122, 0.9954, 0.6221], ["O", 0.6952, 0.3626, 0.9658], ["Si", 0.0784, 0.6987, 0.6454], ["O", 0.1555, 0.7979, 0.9626], ["O", 0.8011, 0.5951, 0.8708], ["Si", 0.5767, 0.2295, 0.8858], ["O", 0.4046, 0.5995, 0.9188], ["O", 0.7219, 0.9305, 0.905], ["O", 0.8567, 0.1123, 0.8402]]}, "structure_after_r2scan": {"lattice_angstrom": [[9.228, 5.328, 0.0], [-9.228, 5.328, 0.0], [0.0, 0.0, 46.646]], "sites_fractional": [["Si", 0.998, 0.5084, 0.5884], ["Si", 0.1708, 0.8324, 0.5869], ["Si", 0.0019, 0.9999, 0.5874], ["Si", 0.1737, 0.3342, 0.5889], ["Si", 0.3335, 0.6675, 0.5845], ["Si", 0.3293, 0.1635, 0.586], ["Si", 0.506, 0.5065, 0.5862], ["Si", 0.6643, 0.8372, 0.5865], ["Si", 0.5015, 0.0025, 0.5861], ["Si", 0.6632, 0.3378, 0.5887], ["Si", 0.8322, 0.6776, 0.5871], ["Si", 0.8399, 0.1803, 0.5933], ["C", 0.1655, 0.6661, 0.573], ["C", 0.3342, 0.0007, 0.5736], ["C", 0.1648, 0.167, 0.5735], ["C", 0.3357, 0.5005, 0.5741], ["C", 0.5, 0.8364, 0.5717], ["C", 0.4975, 0.3338, 0.574], ["C", 0.6675, 0.6731, 0.5727], ["C", 0.8353, 0.0066, 0.5766], ["C", 0.6703, 0.1732, 0.5762], ["C", 0.8299, 0.5047, 0.5751], ["C", 0.0039, 0.8353, 0.5737], ["C", 0.0058, 0.341, 0.577], ["Si", 0.1658, 0.666, 0.5331], ["Si", 0.3332, 0.9997, 0.5333], ["Si", 0.1657, 0.1666, 0.5334], ["Si", 0.3334, 0.4994, 0.5335], ["Si", 0.5003, 0.8339, 0.5325], ["Si", 0.4997, 0.3331, 0.5335], ["Si", 0.6668, 0.6679, 0.5329], ["Si", 0.8337, 0.002, 0.5347], ["Si", 0.6681, 0.1682, 0.5346], ["Si", 0.8324, 0.5007, 0.534], ["Si", 0.0007, 0.8334, 0.5334], ["Si", 0.0011, 0.3345, 0.5349], ["C", 0.1667, 0.5, 0.5201], ["C", 0.3333, 0.8333, 0.5201], ["C", 0.1667, 1.0, 0.5201], ["C", 0.3333, 0.3333, 0.5201], ["C", 0.5, 0.6667, 0.5201], ["C", 0.5, 0.1667, 0.5201], ["C", 0.6667, 0.5, 0.5201], ["C", 0.8333, 0.8333, 0.5201], ["C", 0.6667, 1.0, 0.5201], ["C", 0.8333, 0.3333, 0.5201], ["C", 0.0, 0.6667, 0.5201], ["C", 0.0, 0.1667, 0.5201], ["Si", 0.1667, 0.5, 0.4795], ["Si", 0.3333, 0.8333, 0.4795], ["Si", 0.1667, 1.0, 0.4795], ["Si", 0.3333, 0.3333, 0.4795], ["Si", 0.5, 0.6667, 0.4795], ["Si", 0.5, 0.1667, 0.4795], ["Si", 0.6667, 0.5, 0.4795], ["Si", 0.8333, 0.8333, 0.4795], ["Si", 0.6667, 1.0, 0.4795], ["Si", 0.8333, 0.3333, 0.4795], ["Si", 0.0, 0.6667, 0.4795], ["Si", 0.0, 0.1667, 0.4795], ["C", 0.1667, 0.6667, 0.466], ["C", 0.3333, 0.0, 0.466], ["C", 0.1667, 0.1667, 0.466], ["C", 0.3333, 0.5, 0.466], ["C", 0.5, 0.8333, 0.466], ["C", 0.5, 0.3333, 0.466], ["C", 0.6667, 0.6667, 0.466], ["C", 0.8333, 0.0, 0.466], ["C", 0.6667, 0.1667, 0.466], ["C", 0.8333, 0.5, 0.466], ["C", 0.0, 0.8333, 0.466], ["C", 0.0, 0.3333, 0.466], ["Si", 0.1667, 0.6667, 0.4255], ["Si", 0.3333, 0.0, 0.4255], ["Si", 0.1667, 0.1667, 0.4255], ["Si", 0.3333, 0.5, 0.4255], ["Si", 0.5, 0.8333, 0.4255], ["Si", 0.5, 0.3333, 0.4255], ["Si", 0.6667, 0.6667, 0.4255], ["Si", 0.8333, 0.0, 0.4255], ["Si", 0.6667, 0.1667, 0.4255], ["Si", 0.8333, 0.5, 0.4255], ["Si", 0.0, 0.8333, 0.4255], ["Si", 0.0, 0.3333, 0.4255], ["C", 1.0, 0.5, 0.4122], ["C", 0.1667, 0.8333, 0.4122], ["C", 0.0, 0.0, 0.4122], ["C", 0.1667, 0.3333, 0.4122], ["C", 0.3333, 0.6667, 0.4122], ["C", 0.3333, 0.1667, 0.4122], ["C", 0.5, 0.5, 0.4122], ["C", 0.6667, 0.8333, 0.4122], ["C", 0.5, 1.0, 0.4122], ["C", 0.6667, 0.3333, 0.4122], ["C", 0.8333, 0.6667, 0.4122], ["C", 0.8333, 0.1667, 0.4122], ["Si", 1.0, 0.5, 0.3716], ["Si", 0.1667, 0.8333, 0.3716], ["Si", 0.0, 0.0, 0.3716], ["Si", 0.1667, 0.3333, 0.3716], ["Si", 0.3333, 0.6667, 0.3716], ["Si", 0.3333, 0.1667, 0.3716], ["Si", 0.5, 0.5, 0.3716], ["Si", 0.6667, 0.8333, 0.3716], ["Si", 0.5, 1.0, 0.3716], ["Si", 0.6667, 0.3333, 0.3716], ["Si", 0.8333, 0.6667, 0.3716], ["Si", 0.8333, 0.1667, 0.3716], ["C", 0.1667, 0.6667, 0.3581], ["C", 0.3333, 0.0, 0.3581], ["C", 0.1667, 0.1667, 0.3581], ["C", 0.3333, 0.5, 0.3581], ["C", 0.5, 0.8333, 0.3581], ["C", 0.5, 0.3333, 0.3581], ["C", 0.6667, 0.6667, 0.3581], ["C", 0.8333, 0.0, 0.3581], ["C", 0.6667, 0.1667, 0.3581], ["C", 0.8333, 0.5, 0.3581], ["C", 0.0, 0.8333, 0.3581], ["C", 0.0, 0.3333, 0.3581], ["H", 0.1667, 0.6667, 0.3351], ["H", 0.3333, 0.0, 0.3351], ["H", 0.1667, 0.1667, 0.3351], ["H", 0.3333, 0.5, 0.3351], ["H", 0.5, 0.8333, 0.3351], ["H", 0.5, 0.3333, 0.3351], ["H", 0.6667, 0.6667, 0.3351], ["H", 0.8333, 0.0, 0.3351], ["H", 0.6667, 0.1667, 0.3351], ["H", 0.8333, 0.5, 0.3351], ["H", 0.0, 0.8333, 0.3351], ["H", 0.0, 0.3333, 0.3351], ["Si", 0.9956, 0.4953, 0.0027], ["Si", 0.1639, 0.824, 0.9981], ["Si", 0.9981, 0.9945, 0.0025], ["Si", 0.1624, 0.3279, 0.9992], ["Si", 0.3325, 0.6691, 0.9996], ["Si", 0.3348, 0.1635, 0.9989], ["Si", 0.5011, 0.4985, 0.9989], ["Si", 0.6642, 0.8279, 0.9997], ["Si", 0.5026, 0.9961, 0.9972], ["Si", 0.6689, 0.3329, 0.0009], ["Si", 0.831, 0.6625, 0.0022], ["Si", 0.8312, 0.1605, 0.0009], ["C", 0.165, 0.6624, 0.0139], ["C", 0.332, 0.9949, 0.0111], ["C", 0.1686, 0.1653, 0.0131], ["C", 0.3312, 0.4977, 0.0109], ["C", 0.499, 0.8307, 0.0135], ["C", 0.4993, 0.331, 0.0126], ["C", 0.6644, 0.6626, 0.0138], ["C", 0.8308, 0.9949, 0.0145], ["C", 0.666, 0.1641, 0.0127], ["C", 0.8318, 0.4973, 0.0161], ["C", 0.0011, 0.8295, 0.0132], ["C", 0.999, 0.3292, 0.0137], ["Si", 0.1668, 0.6667, 0.0541], ["Si", 0.333, 0.9986, 0.0528], ["Si", 0.1676, 0.1671, 0.0538], ["Si", 0.3327, 0.4996, 0.0532], ["Si", 0.4997, 0.8331, 0.0536], ["Si", 0.5, 0.333, 0.0536], ["Si", 0.6658, 0.6658, 0.054], ["Si", 0.832, 0.9987, 0.0543], ["Si", 0.6663, 0.1658, 0.0536], ["Si", 0.8327, 0.4994, 0.0552], ["Si", 0.0008, 0.8326, 0.054], ["Si", 1.0, 0.3324, 0.0542], ["C", 0.1667, 0.5, 0.0674], ["C", 0.3333, 0.8333, 0.0674], ["C", 0.1667, 1.0, 0.0674], ["C", 0.3333, 0.3333, 0.0674], ["C", 0.5, 0.6667, 0.0674], ["C", 0.5, 0.1667, 0.0674], ["C", 0.6667, 0.5, 0.0674], ["C", 0.8333, 0.8333, 0.0674], ["C", 0.6667, 1.0, 0.0674], ["C", 0.8333, 0.3333, 0.0674], ["C", 0.0, 0.6667, 0.0674], ["C", 0.0, 0.1667, 0.0674], ["Si", 0.1667, 0.5, 0.108], ["Si", 0.3333, 0.8333, 0.108], ["Si", 0.1667, 1.0, 0.108], ["Si", 0.3333, 0.3333, 0.108], ["Si", 0.5, 0.6667, 0.108], ["Si", 0.5, 0.1667, 0.108], ["Si", 0.6667, 0.5, 0.108], ["Si", 0.8333, 0.8333, 0.108], ["Si", 0.6667, 1.0, 0.108], ["Si", 0.8333, 0.3333, 0.108], ["Si", 0.0, 0.6667, 0.108], ["Si", 0.0, 0.1667, 0.108], ["C", 0.1667, 0.6667, 0.1215], ["C", 0.3333, 0.0, 0.1215], ["C", 0.1667, 0.1667, 0.1215], ["C", 0.3333, 0.5, 0.1215], ["C", 0.5, 0.8333, 0.1215], ["C", 0.5, 0.3333, 0.1215], ["C", 0.6667, 0.6667, 0.1215], ["C", 0.8333, 0.0, 0.1215], ["C", 0.6667, 0.1667, 0.1215], ["C", 0.8333, 0.5, 0.1215], ["C", 0.0, 0.8333, 0.1215], ["C", 0.0, 0.3333, 0.1215], ["Si", 0.1667, 0.6667, 0.1619], ["Si", 0.3333, 0.0, 0.1619], ["Si", 0.1667, 0.1667, 0.1619], ["Si", 0.3333, 0.5, 0.1619], ["Si", 0.5, 0.8333, 0.1619], ["Si", 0.5, 0.3333, 0.1619], ["Si", 0.6667, 0.6667, 0.1619], ["Si", 0.8333, 0.0, 0.1619], ["Si", 0.6667, 0.1667, 0.1619], ["Si", 0.8333, 0.5, 0.1619], ["Si", 0.0, 0.8333, 0.1619], ["Si", 0.0, 0.3333, 0.1619], ["C", 1.0, 0.5, 0.1753], ["C", 0.1667, 0.8333, 0.1753], ["C", 0.0, 0.0, 0.1753], ["C", 0.1667, 0.3333, 0.1753], ["C", 0.3333, 0.6667, 0.1753], ["C", 0.3333, 0.1667, 0.1753], ["C", 0.5, 0.5, 0.1753], ["C", 0.6667, 0.8333, 0.1753], ["C", 0.5, 1.0, 0.1753], ["C", 0.6667, 0.3333, 0.1753], ["C", 0.8333, 0.6667, 0.1753], ["C", 0.8333, 0.1667, 0.1753], ["Si", 1.0, 0.5, 0.2159], ["Si", 0.1667, 0.8333, 0.2159], ["Si", 0.0, 0.0, 0.2159], ["Si", 0.1667, 0.3333, 0.2159], ["Si", 0.3333, 0.6667, 0.2159], ["Si", 0.3333, 0.1667, 0.2159], ["Si", 0.5, 0.5, 0.2159], ["Si", 0.6667, 0.8333, 0.2159], ["Si", 0.5, 1.0, 0.2159], ["Si", 0.6667, 0.3333, 0.2159], ["Si", 0.8333, 0.6667, 0.2159], ["Si", 0.8333, 0.1667, 0.2159], ["C", 0.1667, 0.6667, 0.2294], ["C", 0.3333, 0.0, 0.2294], ["C", 0.1667, 0.1667, 0.2294], ["C", 0.3333, 0.5, 0.2294], ["C", 0.5, 0.8333, 0.2294], ["C", 0.5, 0.3333, 0.2294], ["C", 0.6667, 0.6667, 0.2294], ["C", 0.8333, 0.0, 0.2294], ["C", 0.6667, 0.1667, 0.2294], ["C", 0.8333, 0.5, 0.2294], ["C", 0.0, 0.8333, 0.2294], ["C", 0.0, 0.3333, 0.2294], ["H", 0.1667, 0.6667, 0.2524], ["H", 0.3333, 0.0, 0.2524], ["H", 0.1667, 0.1667, 0.2524], ["H", 0.3333, 0.5, 0.2524], ["H", 0.5, 0.8333, 0.2524], ["H", 0.5, 0.3333, 0.2524], ["H", 0.6667, 0.6667, 0.2524], ["H", 0.8333, 0.0, 0.2524], ["H", 0.6667, 0.1667, 0.2524], ["H", 0.8333, 0.5, 0.2524], ["H", 0.0, 0.8333, 0.2524], ["H", 0.0, 0.3333, 0.2524], ["O", 0.5844, 0.2509, 0.7978], ["Si", 0.8427, 0.007, 0.6921], ["Si", 0.6612, 0.5395, 0.7036], ["Si", 0.3123, 0.9442, 0.8937], ["O", 0.23, 0.4239, 0.6946], ["O", 0.1101, 0.6019, 0.6694], ["O", 0.0658, 0.7563, 0.7951], ["O", 0.1962, 0.3433, 0.7928], ["O", 0.967, 0.1846, 0.6892], ["O", 0.5395, 0.249, 0.919], ["Si", 0.5089, 0.8647, 0.696], ["Si", 0.2145, 0.7083, 0.9418], ["Tm", 0.18, 0.406, 0.9109], ["O", 0.1014, 0.2889, 0.8717], ["O", 0.3512, 0.11, 0.7328], ["O", 0.4001, 0.3407, 0.763], ["O", 0.7038, 0.7467, 0.759], ["O", 0.4555, 0.7125, 0.7121], ["O", 0.6348, 0.8322, 0.6215], ["Si", 0.1015, 0.1671, 0.7961], ["O", 0.8569, 0.5358, 0.9213], ["O", 0.3215, 0.8335, 0.9178], ["O", 0.1813, 0.0961, 0.7776], ["O", 0.7579, 0.3027, 0.8807], ["O", 0.9745, 0.4928, 0.9678], ["Si", 0.8827, 0.9476, 0.9031], ["O", 0.1746, 0.1647, 0.6709], ["O", 0.9829, 0.8341, 0.749], ["O", 0.2085, 0.873, 0.8672], ["O", 0.1319, 0.5654, 0.9227], ["O", 0.8586, 0.2175, 0.6273], ["Si", 0.3716, 0.539, 0.7151], ["O", 0.3475, 0.6806, 0.6193], ["O", 0.5022, 0.4986, 0.9638], ["O", 0.8554, 0.9109, 0.6668], ["Tm", 0.545, 0.8517, 0.9334], ["O", 0.5624, 0.3205, 0.8623], ["O", 0.9783, 0.9938, 0.874], ["Si", 0.8381, 0.5041, 0.9548], ["O", 0.8251, 0.712, 0.6215], ["O", 0.516, 0.9915, 0.9631], ["O", 0.5339, 0.519, 0.6209], ["O", 0.4319, 0.947, 0.7089], ["O", 0.9979, 0.0054, 0.9676], ["O", 0.8501, 0.1519, 0.9657], ["Tm", 0.9522, 0.3775, 0.666], ["Si", 0.3486, 0.4507, 0.7756], ["Si", 0.8356, 0.813, 0.736], ["O", 0.681, 0.9807, 0.6938], ["O", 0.4784, 0.5825, 0.7935], ["Si", 0.9231, 0.847, 0.6437], ["O", 0.9859, 0.1107, 0.9204], ["O", 0.3908, 0.9935, 0.8127], ["O", 0.8774, 0.9708, 0.7236], ["O", 0.4273, 0.3327, 0.6587], ["O", 0.7703, 0.7098, 0.7082], ["O", 0.8823, 0.3745, 0.7087], ["Si", 0.7427, 0.4183, 0.8584], ["O", 0.6306, 0.5616, 0.9125], ["Si", 0.3824, 0.9788, 0.7391], ["O", 0.9885, 0.5382, 0.6235], ["Si", 0.7278, 0.4105, 0.7955], ["Si", 0.7884, 0.0046, 0.8107], ["O", 0.4533, 0.8123, 0.6645], ["Tm", 0.1838, 0.9222, 0.8245], ["O", 0.179, 0.8142, 0.6217], ["O", 0.3427, 0.17, 0.9636], ["O", 0.4846, 0.0446, 0.8837], ["O", 0.8066, 0.4292, 0.8268], ["O", 0.1312, 0.2977, 0.9625], ["O", 0.2709, 0.0528, 0.9115], ["Si", 0.6566, 0.6772, 0.7907], ["Si", 0.2796, 0.1867, 0.7496], ["O", 0.3551, 0.3363, 0.9209], ["Si", 0.3758, 0.1959, 0.9299], ["Si", 0.1417, 0.246, 0.6966], ["Si", 0.8551, 0.4531, 0.7353], ["O", 0.726, 0.826, 0.8109], ["O", 0.6582, 0.818, 0.9654], ["Si", 0.2728, 0.2398, 0.6428], ["O", 0.4936, 0.4936, 0.7095], ["O", 0.1177, 0.1197, 0.829], ["Si", 0.0698, 0.754, 0.7607], ["O", 0.0, 0.607, 0.7419], ["O", 0.3093, 0.513, 0.7476], ["O", 0.2029, 0.3229, 0.6242], ["O", 0.8142, 0.3932, 0.7687], ["O", 0.1703, 0.2043, 0.7279], ["O", 0.514, 0.0334, 0.7614], ["O", 0.8874, 0.7995, 0.9108], ["Si", 0.5807, 0.4319, 0.6431], ["O", 0.2382, 0.8424, 0.7508], ["O", 0.309, 0.1451, 0.6208], ["Si", 0.5377, 0.0797, 0.795], ["Si", 0.4837, 0.5073, 0.9297], ["O", 0.6513, 0.3532, 0.6242], ["Si", 0.0184, 0.1374, 0.8555], ["Si", 0.4857, 0.8277, 0.6317], ["O", 0.7052, 0.5539, 0.7946], ["Si", 0.9855, 0.1374, 0.954], ["O", 0.6866, 0.5118, 0.6701], ["O", 0.326, 0.6872, 0.9641], ["O", 0.7087, 0.459, 0.7263], ["O", 0.0051, 0.7749, 0.6605], ["O", 0.663, 0.0415, 0.8042], ["O", 0.8325, 0.6435, 0.9676], ["Si", 0.7988, 0.6284, 0.9038], ["O", 0.4945, 0.9768, 0.6208], ["O", 0.9298, 0.0852, 0.7886], ["O", 0.0117, 0.9866, 0.6225], ["O", 0.6941, 0.3584, 0.9661], ["Si", 0.0798, 0.6882, 0.6452], ["O", 0.1539, 0.792, 0.9628], ["O", 0.8054, 0.5823, 0.8707], ["Si", 0.5819, 0.2192, 0.8871], ["O", 0.4058, 0.5938, 0.9189], ["O", 0.7225, 0.9198, 0.905], ["O", 0.8635, 0.0914, 0.8402]]}, "definitions": "The barrier for holes is the channel's valence edge less the insulator's, and that for electrons is the insulator's conduction edge less the channel's. By our own rule, the glass's valence edge passes over one filled level for every 20 anions, which in oxides usually puts it 0.2 to 0.7 eV under the highest, and with nitrogen can put it further. Its conduction edge passes over up to as many empty levels that are spread over fewer than ten atoms.", "run_times": ["r²SCAN and HSE06 on the channel's crystal in our DFT code (8 atoms): 8 s on 16 vCPUs (Intel Xeon).", "melt, quench and vibrations of the glass with PET-MAD, 6 runs (115 atoms): 1,721 to 2,718 s each on 4 vCPUs (AMD EPYC).", "r²SCAN relaxation of the glass in our DFT code, 6 runs (115 atoms): 211 to 540 s each on 16 vCPUs (Intel Xeon).", "levels of the glass in our DFT code, once with HSE06 and twice with dielectric-dependent PBE0, 6 runs (115 atoms): 293 to 575 s each on 16 vCPUs (Intel Xeon).", "melt and quench of the insulator on the channel with PET-MAD, 10 runs (286 atoms): 1,356 to 2,663 s each on 16 vCPUs (AMD EPYC).", "r²SCAN relaxation of the stack in our DFT code, 10 runs (382 atoms): 235 to 576 s each on 16 vCPUs (Intel Xeon)."]}